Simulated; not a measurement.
{"formula": "Na2WO4", "space_group": "Fd-3m", "property": "relaxed structure and ground state", "method": {"name": "AM05", "program": "VASP 6.6.1", "in_general": "The crystal is relaxed with density functional theory in VASP, a plane-wave PAW code, using AM05, a GGA functional, with spin. DFT starts from a learned potential's guess (PET-MAD or PET-OMat) where that lies near the starting structure, and from the starting structure too where the guess goes far. A few collinear magnetic orders are tried wherever a moment survives, and the relaxation keeps the starting symmetry unless such an order lowers it. All this is at 0 K, for perfectly ordered crystals, without zero-point energy, spin–orbit coupling, a Hubbard U or long-range dispersion forces. VASP gives the energies, forces and stresses, and our own optimiser moves the atoms and the cell, with the stress corrected for the finite cutoff."}, "values": {"volume_Å3_per_atom": 13.88, "density_g_per_cm3": 5.02, "band_gap_eV": 5.06, "least_direct_gap_eV": 5.06, "magnetic_order": "none"}, "structure": {"origin_choice": 2, "cell": {"a": 9.194}, "sites": [["Na", "16c", 0, 0, 0], ["W", "8b", 0.375, 0.375, 0.375], ["O", "32e", 0.2627, 0.2627, 0.2627]], "relaxed_in": "AM05", "starting_structure": "a measured one from the Crystallography Open Database", "before_relaxation": {"space_group": "Fd-3m", "origin_choice": 2, "cell": {"a": 9.13}, "sites": [["Na", "16c", 0, 0, 0], ["W", "8b", 0.375, 0.375, 0.375], ["O", "32e", 0.2622, 0.2622, 0.2622]]}}, "measured": ["Measured at 298 K: a = 9.130 Å (Fortes, Acta Crystallographica E, 2015; COD 2240656). The relaxed volume is 2.1% larger. In the measured cell, the relaxed fractional coordinates put every atom within 0.01 Å of its measured place."], "notes_on_the_results": {"notes": ["Relaxed Na₂WO₄: space group Fd-3m, 14 atoms in the primitive cell, 13.88 Å³ per atom, 5.02 g/cm³", "Neighbours: Na has 6 O at 2.42 Å [NaO₆ octahedron, angles 85 to 95°]. W has 4 O at 1.79 Å [WO₄ tetrahedron]. O has 1 W at 1.79 Å and 3 Na at 2.42 Å. The shortest Na–Na distance is 3.25 Å, Na–W 3.81 Å and W–W 3.98 Å.", "Elemental O couldn't be calculated in AM05, so there is no formation energy.", "Magnetism: no moments survive from a start with parallel spins.", "Band gap (AM05): 5.06 eV, direct, at Γ."]}, "run_times": {"this_calculation": ["VASP, AM05 single point, 2 runs (14 atoms): 27 s (3×3×3 k-mesh, spin-polarised, light settings) and 83 s (5×5×5 k-mesh) on 16 vCPUs.", "The learned potential PET-OMat, finite-difference Hessian to precondition DFT's relaxation (14 atoms): 9 s on 4 vCPUs (AMD EPYC).", "VASP, AM05 relaxation (14 atoms, 3×3×3 k-mesh, 4 steps): 1.7 min on 16 vCPUs (AMD EPYC).", "VASP, AM05 single point with band energies (14 atoms, 4×4×4 k-mesh, bands at 34 k-points): 82 s on 16 vCPUs (Intel Xeon).", "Together these used 79 vCPU-minutes."]}}